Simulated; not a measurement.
{"formula": "Cs3Pu2ZrTe6", "space_group": "C2/m", "property": "altermagnetism and spin splitting", "method": {"name": "r²SCAN+rVV10", "program": "dft", "known_error": "Its classing of a given order agreed with a second analysis for all 137 antiferromagnets in our tests, so it is as sure as the calculated order and structure."}, "notes": ["These values belong to the calculated collinear order, which may well not be the real one, and another order would have others.", "The values leave out spin–orbit coupling.", "The remaining notes are on the crystal's structure and ground state.", "A partly filled 5f shell has several states in r²SCAN, and a calculation can end in one that is up to 0.1 eV per atom above the lowest, with another gap and another ranking of the magnetic orders.", "The moments on plutonium are the spins alone, without the orbital moment, which opposes the spin and is usually as large or larger. The real moments on plutonium, and their order, may be quite different, or they may vanish. With five 5f electrons plutonium's real moment is about 1 μB at most, and with six it is zero, so a larger spin here doesn't mean a larger real moment.", "r²SCAN+rVV10 can choose the wrong magnetic order, or give one to a crystal that really has none."], "caution": "The crystal's structure or ground state is in some doubt; see the notes after the results.", "values": {"is_altermagnet": false, "largest_spin_moment_within_a_sphere_μB": 5.12}, "structure": {"cell": {"a": 7.762, "b": 13.575, "c": 9.242, "beta": 106.61}, "sites": [["Cs", "2a", 0, 0, 0], ["Cs", "4g", 0, 0.3256, 0], ["Pu", "4h", 0, 0.1642, 0.5], ["Zr", "2d", 0, 0.5, 0.5], ["Te", "4i", 0.2508, 0, 0.6954], ["Te", "8j", 0.2198, 0.3429, 0.69]], "relaxed_in": "r²SCAN+rVV10", "starting_structure": "a calculated one from the Alexandria database"}, "ground_state": {"method": "r²SCAN+rVV10", "program": "dft", "energy_above_hull_meV_per_atom": 17, "magnetic_order": "antiferromagnetic"}, "notes_on_the_results": {"notes": ["In the calculated order, spins are opposed in all of the Pu–Pu pairs at 4.46 Å and in half at 4.53 Å. The real crystal's pattern can be another.", "It isn't an altermagnet, since a translation takes one spin's atoms to the other's, which makes the two spins' bands the same at every k-point. None of the orders that were searched is one.", "The remaining notes are on the crystal's structure and ground state.", "In its magnetic order, a distortion strains the crystal by up to 1.1% and shifts atoms by up to 0.03 Å, which is averaged out in the structure that is given.", "The ground state's band edges weren't searched for again with spin–orbit coupling, so its gap with that may be too wide.", "In r²SCAN+rVV10, a gap as narrow as this crystal's is often half the real one, or less."]}}